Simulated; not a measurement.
{"material": "amorphous Mg₀.₅Ti₀.₅O₁.₂₉N₀.₁₄ on SiGe₃", "family": "amorphous insulators on silicon, germanium and other cubic channels", "design": {"channel": "SiGe3", "host": "Mg", "guest": "Ti", "share": 0.5, "nitrogen": 0.1}, "what": "one periodic stack of amorphous Mg₀.₅Ti₀.₅O₁.₂₉N₀.₁₄ and SiGe₃(001), with two interfaces", "formula": "Mg29Ti29Ge64N10O88Si24", "method": "A stack is periodic, with two abrupt interfaces on SiGe₃(001), and has no native oxide, interlayer, hydrogen or fixed charge. The insulator has just enough extra anions to take the electrons of the faces' cut bonds. The channel is an unstrained, ordered cell of eight atoms, and not a random alloy. The insulator was melted and quenched between the faces by the learned potential PET-MAD, with every mass set to 25 u, under restraints that keep the channel whole, its back bonds free of anions, the anions apart and the film unpolarised. Then r²SCAN relaxed it for up to about eight steps at one k-point, with the channel's inner planes held, and lined up the two sides by the potentials at their atoms. The insulator's edges are medians over 6 cells of the glass alone, which PET-MAD quenched and r²SCAN relaxed. They are from PBE0 with 1/ε∞ of exact exchange, in one snapshot of PET-MAD's zero-point and 300 K vibrations. The channel's edges are HSE06's at r²SCAN's lattice, with the valence edge raised as spin–orbit coupling raises r²SCAN's. The code is our DFT code, but for the channel's lattice and spin–orbit shift and the glass's ε∞, which are VASP's.", "check_against_measurements": {"summary": "This method failed its check, against internal photoemission from one group on 12 channels and photoemission from seven groups on silicon. Between channels, a change in the insulator's conduction edge over the channel's valence edge was 0.68 eV off (root mean square), where 0.5 was allowed and predicting no change gives 0.70. A change of insulator was 0.69 eV off for electrons, against 0.64, and 0.87 for holes, against 0.92. Without silica, both were about twice as far off as predicting no change. Against internal photoemission, the conduction edges of insulators other than silica lay 0.5 eV too low on silicon, on average, and 0.5 eV too high on germanium. Barriers for holes were 0.7 eV too high on average, and Al₂O₃'s and HfO₂'s on silicon 0.9 to 2.3 eV too high. Nine of the alloy channels weren't compared, SiGe among them. The channel's gap, which the barrier for electrons subtracts, is unchecked, as are the density, the permittivity and the bonds.", "properties": {}}, "caveats": ["The potential feels no long-range field, and it sets where the ions near the interface end up, and so the interface's dipole. Melting eight pairs again in r²SCAN moved their mean barriers by up to 0.7 eV, and the standard errors leave that out.", "A stack has a gap if r²SCAN gives it over 0.3 eV at its one k-point. The others are averaged in, and the mean is unsound if they are the majority.", "By our own rule, a cell is partly crystallised if its cations' strongest Bragg peak is over half a perfect crystal's. Glassy ones have 0.15 to 0.4 of it, and some lie between.", "The hybrid's gaps of these glasses can miss those of real films by about 2 eV either way. Silica's is 9.9 eV against a measured 8.9 (Afanas'ev and Stesmans, 2000)."], "this_stack": {"electron_barrier_ev": 2.016, "hole_barrier_ev": 1.921, "r2scan_gap_at_one_k_point_ev": 0.524}, "mean_of_all_stacks": {"electron_barrier_ev": 1.401, "hole_barrier_ev": 2.536, "percent_with_a_gap": 100.0}, "partly_crystallised": false, "strongest_bragg_peak_of_the_cations": 0.322, "mean_atom_of_the_channel_faces": {"bonds_to_insulator_anions": 1.938, "bonds_to_insulator_cations": 0.062, "bonds_along_the_face": 0.0, "share_with_under_four_bonds": 0.125}, "largest_force_left_ev_angstrom": 0.08, "quench_ps": 14.4, "structure_from_learned_potential": {"lattice_angstrom": [[11.229, 0.0, 0.0], [0.0, 11.229, 0.0], [0.0, 0.0, 31.025]], "sites_fractional": [["Ge", 0.99, 0.9859, 0.4535], ["Ge", 0.2649, 0.275, 0.4491], ["Ge", 0.9854, 0.443, 0.4872], ["Ge", 0.2527, 0.789, 0.4476], ["Ge", 0.4893, 0.9769, 0.4604], ["Ge", 0.7488, 0.2884, 0.4469], ["Ge", 0.483, 0.4754, 0.4493], ["Ge", 0.7944, 0.7517, 0.4517], ["Ge", 0.3813, 0.1224, 0.4098], ["Ge", 0.3664, 0.6282, 0.4095], ["Ge", 0.8727, 0.1337, 0.4108], ["Ge", 0.9056, 0.5996, 0.4079], ["Si", 0.1118, 0.3934, 0.4108], ["Si", 0.1226, 0.893, 0.4008], ["Si", 0.6224, 0.3873, 0.3978], ["Si", 0.6368, 0.8714, 0.4123], ["Si", 0.2558, 0.0084, 0.3614], ["Si", 0.2443, 0.4997, 0.364], ["Si", 0.7489, 0.0019, 0.3655], ["Si", 0.756, 0.5096, 0.3607], ["Ge", 0.005, 0.2549, 0.3646], ["Ge", 0.0017, 0.7505, 0.3618], ["Ge", 0.5002, 0.2478, 0.3612], ["Ge", 0.5039, 0.7525, 0.3655], ["Ge", 0.1264, 0.1236, 0.3167], ["Ge", 0.3736, 0.3764, 0.3167], ["Ge", 0.1264, 0.6236, 0.3167], ["Ge", 0.3736, 0.8764, 0.3167], ["Ge", 0.6264, 0.1236, 0.3167], ["Ge", 0.8736, 0.3764, 0.3167], ["Ge", 0.6264, 0.6236, 0.3167], ["Ge", 0.8736, 0.8764, 0.3167], ["Ge", 0.0014, 0.9986, 0.2704], ["Ge", 0.2486, 0.2514, 0.2704], ["Ge", 0.0014, 0.4986, 0.2704], ["Ge", 0.2486, 0.7514, 0.2704], ["Ge", 0.5014, 0.9986, 0.2704], ["Ge", 0.7486, 0.2514, 0.2704], ["Ge", 0.5014, 0.4986, 0.2704], ["Ge", 0.7486, 0.7514, 0.2704], ["Ge", 0.3736, 0.1236, 0.2252], ["Ge", 0.3736, 0.6236, 0.2252], ["Ge", 0.8736, 0.1236, 0.2252], ["Ge", 0.8736, 0.6236, 0.2252], ["Si", 0.1264, 0.3764, 0.2252], ["Si", 0.1264, 0.8764, 0.2252], ["Si", 0.6264, 0.3764, 0.2252], ["Si", 0.6264, 0.8764, 0.2252], ["Si", 0.2486, 0.9986, 0.181], ["Si", 0.2486, 0.4986, 0.181], ["Si", 0.7486, 0.9986, 0.181], ["Si", 0.7486, 0.4986, 0.181], ["Ge", 0.0014, 0.2514, 0.181], ["Ge", 0.0014, 0.7514, 0.181], ["Ge", 0.5014, 0.2514, 0.181], ["Ge", 0.5014, 0.7514, 0.181], ["Ge", 0.1264, 0.1236, 0.1357], ["Ge", 0.3736, 0.3764, 0.1357], ["Ge", 0.1264, 0.6236, 0.1357], ["Ge", 0.3736, 0.8764, 0.1357], ["Ge", 0.6264, 0.1236, 0.1357], ["Ge", 0.8736, 0.3764, 0.1357], ["Ge", 0.6264, 0.6236, 0.1357], ["Ge", 0.8736, 0.8764, 0.1357], ["Ge", 0.0047, 0.9994, 0.0888], ["Ge", 0.2477, 0.2504, 0.0893], ["Ge", 0.9998, 0.5042, 0.09], ["Ge", 0.2474, 0.7497, 0.0867], ["Ge", 0.4989, 0.003, 0.0899], ["Ge", 0.751, 0.2484, 0.0872], ["Ge", 0.5009, 0.5053, 0.0873], ["Ge", 0.7473, 0.7491, 0.0891], ["Ge", 0.3661, 0.1184, 0.044], ["Ge", 0.3784, 0.6321, 0.0378], ["Ge", 0.8795, 0.1177, 0.041], ["Ge", 0.8804, 0.6306, 0.0436], ["Si", 0.1305, 0.3858, 0.0466], ["Si", 0.1197, 0.8729, 0.0423], ["Si", 0.6325, 0.3845, 0.0442], ["Si", 0.6261, 0.8812, 0.0466], ["Si", 0.2557, 0.981, 0.9979], ["Si", 0.2719, 0.4779, 0.9991], ["Si", 0.7654, 0.9723, 0.9997], ["Si", 0.7724, 0.4919, 0.9993], ["Ge", 0.9874, 0.2823, 0.0014], ["Ge", 0.9876, 0.7607, 0.9899], ["Ge", 0.4885, 0.2646, 0.0051], ["Ge", 0.4873, 0.794, 0.9933], ["O", 0.1331, 0.9982, 0.5887], ["O", 0.4708, 0.2756, 0.5475], ["O", 0.5051, 0.3443, 0.7109], ["O", 0.5301, 0.2377, 0.9522], ["Ti", 0.963, 0.5594, 0.6116], ["Mg", 0.5705, 0.9434, 0.6997], ["O", 0.5221, 0.0322, 0.5125], ["N", 0.1086, 0.4805, 0.8], ["O", 0.1446, 0.676, 0.7433], ["O", 0.5532, 0.8845, 0.6397], ["O", 0.3687, 0.3826, 0.4708], ["O", 0.5551, 0.5004, 0.5005], ["Ti", 0.8075, 0.8081, 0.752], ["Ti", 0.2825, 0.5966, 0.8987], ["O", 0.4392, 0.8939, 0.8127], ["Ti", 0.3658, 0.1474, 0.867], ["Mg", 0.6604, 0.2581, 0.7351], ["O", 0.8656, 0.3854, 0.9837], ["O", 0.8916, 0.8705, 0.4697], ["O", 0.5279, 0.4762, 0.6095], ["N", 0.7533, 0.6841, 0.5028], ["Ti", 0.5896, 0.1797, 0.5309], ["Ti", 0.6878, 0.1563, 0.6379], ["O", 0.6767, 0.4559, 0.8528], ["Ti", 0.2609, 0.6248, 0.6083], ["O", 0.3801, 0.8616, 0.4752], ["O", 0.9702, 0.0544, 0.8185], ["O", 0.4902, 0.0383, 0.8781], ["O", 0.4045, 0.2607, 0.6415], ["Ti", 0.7381, 0.7899, 0.8435], ["O", 0.5799, 0.7101, 0.8463], ["O", 0.0934, 0.6038, 0.8897], ["O", 0.9171, 0.667, 0.5755], ["O", 0.3389, 0.6023, 0.5498], ["O", 0.186, 0.2304, 0.5797], ["Mg", 0.5386, 0.7084, 0.6293], ["Mg", 0.5946, 0.0121, 0.8152], ["N", 0.8352, 0.1531, 0.7254], ["O", 0.9423, 0.9118, 0.7401], ["O", 0.6891, 0.6542, 0.7579], ["O", 0.8912, 0.672, 0.7257], ["O", 0.1312, 0.7545, 0.8247], ["Mg", 0.4396, 0.4511, 0.5533], ["Mg", 0.1917, 0.8655, 0.8682], ["Mg", 0.8816, 0.255, 0.9084], ["O", 0.364, 0.8934, 0.9819], ["O", 0.8616, 0.3033, 0.8035], ["Mg", 0.7336, 0.7467, 0.9397], ["O", 0.7191, 0.2258, 0.8856], ["O", 0.0061, 0.2868, 0.5047], ["O", 0.9853, 0.4155, 0.5845], ["Ti", 0.9181, 0.169, 0.7765], ["O", 0.4822, 0.2842, 0.8648], ["Ti", 0.1639, 0.0383, 0.7125], ["O", 0.8505, 0.5276, 0.6539], ["O", 0.5941, 0.1098, 0.5922], ["O", 0.7002, 0.9095, 0.5617], ["O", 0.2529, 0.9242, 0.6884], ["O", 0.6046, 0.1327, 0.6869], ["Mg", 0.6963, 0.5091, 0.6176], ["Ti", 0.6329, 0.2927, 0.8422], ["O", 0.1816, 0.0461, 0.9623], ["O", 0.4654, 0.8055, 0.5623], ["Mg", 0.6157, 0.1121, 0.9179], ["O", 0.029, 0.0389, 0.676], ["Ti", 0.8709, 0.0129, 0.6957], ["O", 0.5441, 0.4354, 0.7911], ["O", 0.3733, 0.3778, 0.9874], ["O", 0.0737, 0.1846, 0.7583], ["Ti", 0.4249, 0.4524, 0.7489], ["Mg", 0.4225, 0.3515, 0.9221], ["O", 0.8901, 0.7899, 0.8109], ["Ti", 0.4322, 0.4154, 0.6512], ["N", 0.2117, 0.7786, 0.5795], ["N", 0.7756, 0.2986, 0.6305], ["O", 0.952, 0.0975, 0.9057], ["O", 0.3176, 0.7529, 0.8907], ["O", 0.2862, 0.3723, 0.7603], ["O", 0.2245, 0.1934, 0.4948], ["O", 0.7303, 0.5647, 0.9569], ["O", 0.4251, 0.5279, 0.9104], ["Ti", 0.0144, 0.5679, 0.7532], ["O", 0.1153, 0.581, 0.6315], ["Ti", 0.0956, 0.1783, 0.5328], ["Mg", 0.901, 0.355, 0.6804], ["Mg", 0.5081, 0.5355, 0.8476], ["O", 0.6387, 0.1844, 0.7977], ["O", 0.043, 0.2865, 0.9476], ["Mg", 0.147, 0.3101, 0.7162], ["N", 0.7442, 0.9365, 0.8708], ["O", 0.3567, 0.7046, 0.6445], ["O", 0.742, 0.8947, 0.707], ["Mg", 0.5359, 0.7382, 0.7801], ["Ti", 0.9094, 0.9826, 0.8698], ["O", 0.0621, 0.2922, 0.6597], ["O", 0.9584, 0.1645, 0.5764], ["O", 0.6818, 0.6781, 0.5914], ["N", 0.0966, 0.2817, 0.8426], ["Ti", 0.7494, 0.5765, 0.7064], ["O", 0.7577, 0.4493, 0.5605], ["Ti", 0.7784, 0.7644, 0.5589], ["O", 0.6796, 0.8688, 0.7879], ["O", 0.4497, 0.8166, 0.7289], ["O", 0.2116, 0.042, 0.8652], ["O", 0.7508, 0.4245, 0.728], ["Ti", 0.5304, 0.9437, 0.5869], ["O", 0.3676, 0.5155, 0.6943], ["O", 0.3013, 0.4548, 0.6106], ["Ti", 0.9846, 0.709, 0.8608], ["O", 0.3022, 0.1918, 0.813], ["O", 0.1812, 0.7775, 0.4984], ["Ti", 0.1568, 0.109, 0.811], ["Mg", 0.2319, 0.6274, 0.7987], ["Mg", 0.0679, 0.1413, 0.6257], ["O", 0.6986, 0.0478, 0.9652], ["O", 0.8996, 0.5434, 0.8028], ["Ti", 0.2215, 0.3742, 0.8182], ["Mg", 0.4795, 0.8334, 0.8807], ["Mg", 0.3298, 0.6852, 0.7102], ["O", 0.2089, 0.5192, 0.9541], ["O", 0.0586, 0.0162, 0.5052], ["Mg", 0.2721, 0.9051, 0.6247], ["N", 0.199, 0.9796, 0.7728], ["O", 0.3833, 0.0139, 0.5961], ["Mg", 0.1438, 0.3764, 0.6137], ["Mg", 0.0585, 0.458, 0.9243], ["O", 0.8061, 0.0431, 0.6384], ["O", 0.7544, 0.1942, 0.5452], ["N", 0.817, 0.4211, 0.4728], ["O", 0.5592, 0.789, 0.9427], ["Ti", 0.7211, 0.5187, 0.51], ["O", 0.0158, 0.8611, 0.886], ["N", 0.8295, 0.6944, 0.8853], ["Mg", 0.8314, 0.0302, 0.5722], ["O", 0.464, 0.0504, 0.7431], ["O", 0.6262, 0.226, 0.4752], ["O", 0.9298, 0.883, 0.5649], ["Mg", 0.7256, 0.4983, 0.7904], ["O", 0.9187, 0.4194, 0.8879], ["Mg", 0.7796, 0.5234, 0.8957], ["Mg", 0.1312, 0.1503, 0.9157], ["Mg", 0.0755, 0.833, 0.7718], ["Ti", 0.3254, 0.759, 0.5368], ["Ti", 0.3723, 0.9333, 0.7612], ["Ti", 0.0836, 0.8879, 0.5525], ["Ti", 0.9763, 0.4028, 0.8297], ["Mg", 0.4283, 0.1821, 0.6984], ["O", 0.2519, 0.1666, 0.7021], ["O", 0.0165, 0.4401, 0.7213], ["O", 0.2941, 0.2328, 0.9076], ["O", 0.3942, 0.6162, 0.771], ["O", 0.3001, 0.5123, 0.8458], ["O", 0.6278, 0.6047, 0.6722], ["Mg", 0.3602, 0.1848, 0.5872], ["O", 0.8367, 0.8524, 0.981], ["Ti", 0.8494, 0.3011, 0.5774]]}, "structure_after_r2scan": {"lattice_angstrom": [[11.229, 0.0, 0.0], [0.0, 11.229, 0.0], [0.0, 0.0, 31.025]], "sites_fractional": [["Ge", 0.9887, 0.9791, 0.4537], ["Ge", 0.2538, 0.2791, 0.4487], ["Ge", 0.9749, 0.4286, 0.4951], ["Ge", 0.2519, 0.7846, 0.446], ["Ge", 0.4868, 0.9704, 0.4582], ["Ge", 0.7459, 0.2859, 0.4493], ["Ge", 0.4796, 0.4707, 0.4501], ["Ge", 0.793, 0.7441, 0.4534], ["Ge", 0.3757, 0.1235, 0.4095], ["Ge", 0.3668, 0.6252, 0.41], ["Ge", 0.8725, 0.1329, 0.4136], ["Ge", 0.9022, 0.5957, 0.4073], ["Si", 0.1054, 0.3992, 0.4064], ["Si", 0.1211, 0.8891, 0.401], ["Si", 0.6218, 0.3825, 0.3995], ["Si", 0.637, 0.8669, 0.4105], ["Si", 0.253, 0.0064, 0.3611], ["Si", 0.2463, 0.5001, 0.3628], ["Si", 0.7508, 0.0014, 0.3658], ["Si", 0.7531, 0.505, 0.3607], ["Ge", 0.0011, 0.252, 0.3641], ["Ge", 0.0002, 0.7472, 0.3617], ["Ge", 0.4985, 0.2473, 0.3613], ["Ge", 0.5026, 0.7502, 0.3648], ["Ge", 0.1264, 0.1236, 0.3167], ["Ge", 0.3736, 0.3764, 0.3167], ["Ge", 0.1264, 0.6236, 0.3167], ["Ge", 0.3736, 0.8764, 0.3167], ["Ge", 0.6264, 0.1236, 0.3167], ["Ge", 0.8736, 0.3764, 0.3167], ["Ge", 0.6264, 0.6236, 0.3167], ["Ge", 0.8736, 0.8764, 0.3167], ["Ge", 0.0014, 0.9986, 0.2704], ["Ge", 0.2486, 0.2514, 0.2704], ["Ge", 0.0014, 0.4986, 0.2704], ["Ge", 0.2486, 0.7514, 0.2704], ["Ge", 0.5014, 0.9986, 0.2704], ["Ge", 0.7486, 0.2514, 0.2704], ["Ge", 0.5014, 0.4986, 0.2704], ["Ge", 0.7486, 0.7514, 0.2704], ["Ge", 0.3736, 0.1236, 0.2252], ["Ge", 0.3736, 0.6236, 0.2252], ["Ge", 0.8736, 0.1236, 0.2252], ["Ge", 0.8736, 0.6236, 0.2252], ["Si", 0.1264, 0.3764, 0.2252], ["Si", 0.1264, 0.8764, 0.2252], ["Si", 0.6264, 0.3764, 0.2252], ["Si", 0.6264, 0.8764, 0.2252], ["Si", 0.2486, 0.9986, 0.181], ["Si", 0.2486, 0.4986, 0.181], ["Si", 0.7486, 0.9986, 0.181], ["Si", 0.7486, 0.4986, 0.181], ["Ge", 0.0014, 0.2514, 0.181], ["Ge", 0.0014, 0.7514, 0.181], ["Ge", 0.5014, 0.2514, 0.181], ["Ge", 0.5014, 0.7514, 0.181], ["Ge", 0.1264, 0.1236, 0.1357], ["Ge", 0.3736, 0.3764, 0.1357], ["Ge", 0.1264, 0.6236, 0.1357], ["Ge", 0.3736, 0.8764, 0.1357], ["Ge", 0.6264, 0.1236, 0.1357], ["Ge", 0.8736, 0.3764, 0.1357], ["Ge", 0.6264, 0.6236, 0.1357], ["Ge", 0.8736, 0.8764, 0.1357], ["Ge", 0.0003, 0.0015, 0.0898], ["Ge", 0.2492, 0.2475, 0.0893], ["Ge", 0.0049, 0.499, 0.0907], ["Ge", 0.2512, 0.7424, 0.0873], ["Ge", 0.4984, 0.0012, 0.0897], ["Ge", 0.7492, 0.248, 0.0883], ["Ge", 0.499, 0.5038, 0.087], ["Ge", 0.7441, 0.754, 0.0899], ["Ge", 0.3646, 0.1135, 0.0426], ["Ge", 0.3741, 0.6223, 0.0347], ["Ge", 0.8732, 0.1166, 0.0414], ["Ge", 0.8662, 0.6129, 0.0471], ["Si", 0.1285, 0.3769, 0.0456], ["Si", 0.1286, 0.8772, 0.0464], ["Si", 0.6261, 0.377, 0.0443], ["Si", 0.621, 0.8776, 0.045], ["Si", 0.256, 0.9739, 0.9969], ["Si", 0.2678, 0.4625, 0.9968], ["Si", 0.7603, 0.9734, 0.0004], ["Si", 0.7631, 0.4807, 0.9998], ["Ge", 0.9819, 0.274, 0.0026], ["Ge", 0.9648, 0.7751, 0.0119], ["Ge", 0.4889, 0.2549, 0.0036], ["Ge", 0.485, 0.7845, 0.9921], ["O", 0.128, 0.973, 0.5912], ["O", 0.4622, 0.2549, 0.5476], ["O", 0.5062, 0.3229, 0.709], ["O", 0.53, 0.2218, 0.951], ["Ti", 0.9588, 0.5374, 0.6132], ["Mg", 0.5656, 0.9187, 0.6968], ["O", 0.5238, 0.0169, 0.5108], ["N", 0.1072, 0.4505, 0.7957], ["O", 0.1434, 0.6518, 0.7402], ["O", 0.5453, 0.8586, 0.6375], ["O", 0.3618, 0.3799, 0.4705], ["O", 0.5496, 0.49, 0.502], ["Ti", 0.7957, 0.7903, 0.7533], ["Ti", 0.273, 0.5702, 0.8969], ["O", 0.4169, 0.8584, 0.8078], ["Ti", 0.3493, 0.1143, 0.8671], ["Mg", 0.6598, 0.2413, 0.7333], ["O", 0.8641, 0.3813, 0.988], ["O", 0.8879, 0.8649, 0.4687], ["O", 0.5232, 0.454, 0.6103], ["N", 0.7527, 0.6734, 0.5035], ["Ti", 0.5851, 0.1628, 0.532], ["Ti", 0.6805, 0.1319, 0.6374], ["O", 0.6638, 0.4345, 0.8547], ["Ti", 0.2569, 0.5997, 0.6065], ["O", 0.3793, 0.8566, 0.4718], ["O", 0.9696, 0.0322, 0.8179], ["O", 0.4799, 0.0091, 0.8735], ["O", 0.3953, 0.2332, 0.6421], ["Ti", 0.7264, 0.7694, 0.8434], ["O", 0.5673, 0.6899, 0.8454], ["O", 0.0825, 0.5672, 0.8842], ["O", 0.9131, 0.6424, 0.5758], ["O", 0.332, 0.58, 0.5479], ["O", 0.1801, 0.2062, 0.5791], ["Mg", 0.5364, 0.6815, 0.6283], ["Mg", 0.5636, 0.001, 0.8022], ["N", 0.8348, 0.1365, 0.7254], ["O", 0.9332, 0.8902, 0.7397], ["O", 0.6859, 0.6379, 0.7601], ["O", 0.8874, 0.6523, 0.7284], ["O", 0.1183, 0.7269, 0.8215], ["Mg", 0.4302, 0.4289, 0.5544], ["Mg", 0.1749, 0.8304, 0.8685], ["Mg", 0.8667, 0.2247, 0.9032], ["O", 0.3626, 0.8855, 0.9811], ["O", 0.8718, 0.2873, 0.8058], ["Mg", 0.7319, 0.7542, 0.9336], ["O", 0.7044, 0.1992, 0.8804], ["O", 0.9814, 0.2703, 0.507], ["O", 0.9805, 0.3929, 0.5863], ["Ti", 0.9143, 0.1513, 0.7777], ["O", 0.4637, 0.2564, 0.8623], ["Ti", 0.1617, 0.0143, 0.7105], ["O", 0.8464, 0.5054, 0.6553], ["O", 0.5828, 0.0877, 0.5921], ["O", 0.6971, 0.8886, 0.5629], ["O", 0.2585, 0.9047, 0.6873], ["O", 0.5986, 0.1072, 0.6867], ["Mg", 0.6919, 0.4833, 0.6197], ["Ti", 0.6134, 0.274, 0.8395], ["O", 0.1674, 0.0203, 0.962], ["O", 0.4624, 0.7835, 0.5583], ["Mg", 0.6052, 0.0878, 0.9141], ["O", 0.0248, 0.0156, 0.6763], ["Ti", 0.8645, 0.9924, 0.6964], ["O", 0.5414, 0.4126, 0.7915], ["O", 0.3687, 0.3617, 0.9858], ["O", 0.0719, 0.1718, 0.7633], ["Ti", 0.4236, 0.4269, 0.7483], ["Mg", 0.4117, 0.3226, 0.9204], ["O", 0.8759, 0.7807, 0.8115], ["Ti", 0.4257, 0.3882, 0.6509], ["N", 0.208, 0.7556, 0.5788], ["N", 0.7696, 0.2752, 0.6325], ["O", 0.9461, 0.071, 0.9036], ["O", 0.3067, 0.7271, 0.8906], ["O", 0.2935, 0.3423, 0.7614], ["O", 0.2038, 0.1986, 0.4927], ["O", 0.724, 0.5572, 0.9585], ["O", 0.4143, 0.5001, 0.9093], ["Ti", 0.0154, 0.545, 0.7524], ["O", 0.1132, 0.5573, 0.6311], ["Ti", 0.084, 0.1634, 0.5332], ["Mg", 0.9008, 0.3287, 0.6808], ["Mg", 0.4994, 0.5165, 0.8476], ["O", 0.6285, 0.1698, 0.7936], ["O", 0.03, 0.2586, 0.949], ["Mg", 0.1467, 0.2908, 0.7185], ["N", 0.7451, 0.8982, 0.879], ["O", 0.3558, 0.6759, 0.6426], ["O", 0.7346, 0.8763, 0.7071], ["Mg", 0.5268, 0.7161, 0.7791], ["Ti", 0.9064, 0.9486, 0.8699], ["O", 0.0628, 0.2669, 0.6606], ["O", 0.9546, 0.1429, 0.577], ["O", 0.6768, 0.6474, 0.5882], ["N", 0.105, 0.2995, 0.8598], ["Ti", 0.7487, 0.5569, 0.708], ["O", 0.752, 0.4236, 0.5622], ["Ti", 0.7763, 0.7452, 0.5603], ["O", 0.666, 0.8552, 0.7888], ["O", 0.4475, 0.7893, 0.7243], ["O", 0.2014, 0.007, 0.8636], ["O", 0.7492, 0.4083, 0.7317], ["Ti", 0.5247, 0.9202, 0.5848], ["O", 0.3528, 0.4815, 0.693], ["O", 0.2982, 0.4293, 0.6072], ["Ti", 0.9675, 0.6678, 0.8552], ["O", 0.2772, 0.1696, 0.8154], ["O", 0.1809, 0.7705, 0.497], ["Ti", 0.1468, 0.067, 0.8082], ["Mg", 0.2293, 0.6052, 0.7963], ["Mg", 0.0635, 0.1176, 0.626], ["O", 0.6991, 0.0345, 0.9613], ["O", 0.9067, 0.5399, 0.8088], ["Ti", 0.22, 0.3547, 0.8203], ["Mg", 0.4662, 0.813, 0.878], ["Mg", 0.3278, 0.6523, 0.7076], ["O", 0.2005, 0.4944, 0.9515], ["O", 0.0574, 0.0041, 0.506], ["Mg", 0.2707, 0.8801, 0.6239], ["N", 0.1895, 0.9488, 0.7695], ["O", 0.3759, 0.9882, 0.5925], ["Mg", 0.1411, 0.3527, 0.6142], ["Mg", 0.0616, 0.4117, 0.9171], ["O", 0.8007, 0.0208, 0.6383], ["O", 0.7497, 0.1691, 0.5482], ["N", 0.81, 0.4224, 0.4754], ["O", 0.5544, 0.779, 0.9413], ["Ti", 0.7119, 0.5105, 0.5149], ["O", 0.0043, 0.8262, 0.886], ["N", 0.818, 0.6641, 0.8822], ["Mg", 0.8291, 0.0084, 0.5725], ["O", 0.462, 0.0219, 0.7451], ["O", 0.6262, 0.2227, 0.4785], ["O", 0.9274, 0.861, 0.5633], ["Mg", 0.7245, 0.483, 0.7938], ["O", 0.9001, 0.394, 0.8902], ["Mg", 0.7658, 0.4994, 0.899], ["Mg", 0.1188, 0.1266, 0.916], ["Mg", 0.0659, 0.8043, 0.7685], ["Ti", 0.3197, 0.7367, 0.5355], ["Ti", 0.3622, 0.9004, 0.7554], ["Ti", 0.0827, 0.8683, 0.5528], ["Ti", 0.9784, 0.3908, 0.8337], ["Mg", 0.425, 0.1604, 0.7001], ["O", 0.2488, 0.1439, 0.705], ["O", 0.0126, 0.4214, 0.7189], ["O", 0.2921, 0.1897, 0.9122], ["O", 0.3906, 0.592, 0.7673], ["O", 0.3008, 0.4971, 0.8422], ["O", 0.6271, 0.5857, 0.6732], ["Mg", 0.3547, 0.1604, 0.587], ["O", 0.8423, 0.8518, 0.9842], ["Ti", 0.8423, 0.2797, 0.579]]}, "definitions": "The barrier for holes is the channel's valence edge less the insulator's, and that for electrons is the insulator's conduction edge less the channel's. By our own rule, the glass's valence edge passes over one filled level for every 20 anions, which in oxides usually puts it 0.2 to 0.7 eV under the highest, and with nitrogen can put it further. Its conduction edge passes over up to as many empty levels that are spread over fewer than ten atoms.", "run_times": ["r²SCAN and HSE06 on the channel's crystal in our DFT code (8 atoms): 227 s on 16 vCPUs (AMD EPYC).", "melt, quench and vibrations of the glass with PET-MAD, 6 runs (112 atoms): 2,342 to 2,683 s each on 4 vCPUs (AMD EPYC).", "r²SCAN relaxation of the glass in our DFT code, 6 runs (112 atoms): 168 to 383 s each on 16 vCPUs (AMD EPYC, Intel Xeon).", "levels of the glass in our DFT code, once with HSE06 and twice with dielectric-dependent PBE0, 6 runs (112 atoms): 329 to 801 s each on 16 vCPUs (AMD EPYC, Intel Xeon).", "melt and quench of the insulator on the channel with PET-MAD, 10 runs (244 atoms): 543 to 1,550 s each on 16 vCPUs (AMD EPYC, Intel Xeon).", "r²SCAN relaxation of the stack in our DFT code, 10 runs (244 atoms): 250 to 735 s each on 16 vCPUs (AMD EPYC, Intel Xeon)."]}